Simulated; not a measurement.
{"series": "Hyperfine couplings: single H atoms in oxygen vacancies in amorphous In–Ga–Zn oxides with Ga:Zn = 2:1", "what_changes": "In's share of the cations, and the rate of cooling where the members' names differ in it", "about": "These values are gathered from the members' own records, and the series may have further members that aren't given here. A pair of members is compared in the methods that have both. The methods disagree on it if two put it in opposite orders, each by more than any stated margin, and it's otherwise too close to tell if one is within that margin. Signs are counted likewise. A percentage is null where the mean size is within the margin. Agreement between methods doesn't show that they're right.", "quantities": [{"quantity": "the mean over a film of the standard deviation of the whole ESR pattern at charge 0 (with one electron trapped on metals), in mT", "methods_and_checks": ["Plane-wave PAW DFT in VASP 6.6.1, with the potentials In_d, Ga_d_GW, Zn, O and H, at 450 eV, in a periodic amorphous cell of about 72 metal atoms, made self-consistent at the one k-point (¼, ¼, ¼). Each run begins with a rough one in PBEsol, which in a charged cell gives a BRMIX warning, as it starts from neutral atoms. Every run is a single point at a structure that r²SCAN relaxed in our DFT code, in a cell that a learned potential had quenched. A defect's structure is a minimum from a search about one site. It needn't be the lowest there, nor its charge the stable one. The cell has one defect for about 100 O, and a uniform background cancels any charge. Its O are matched to the perfect film's by the least movement, which also names any vacant site, and a distance from the defect is from the nearest of that site and its H. r²SCAN and LAK are meta-GGAs, and HSE06 is a screened hybrid. A hyperfine coupling, as ESR or ENDOR sees it, is between the cell's one unpaired electron and a nucleus, with the atoms at rest, scalar relativity and no spin–orbit coupling. It has an isotropic (Fermi contact) part and a dipolar one, and its principal values include both. The core's polarisation is included for O, and left out for the metals. The nuclear g-factors are 5.586 for ¹H, −0.758 for ¹⁷O, 1.231 for ¹¹⁵In, 1.344 for ⁶⁹Ga and 0.350 for ⁶⁷Zn, from PySCF's table. An atom's spin is that within its own sphere, so the atoms' spins add up to less than one, and H's small sphere holds only about 37% of a neutral H atom's. The spread is the share of the atoms over which the spin lies, by the participation ratio of their spins' sizes. The pattern's standard deviation is that in field of all the ESR lines together, resolved splittings included, from the couplings of all the cell's In, Ga and H, taken as those isotopes, over all directions, at a g of 2 and in a much greater field. It isn't one line's width, and where one nucleus gives most of it, ESR may see separate lines. In, Ga and Zn count as bonded to O within 2.65, 2.35 and 2.5 Å, and to H within 2.45, 2.2 and 2.25, and H to O within 1.3. Such a form is almost never the stable one, and many sites have none. Of about 2,100, 99% lay over the mean of the two neighbouring charges in HSE06, and a neutral H atom by 1.7 to 3.2 eV. In eight small radicals in r²SCAN, each element's largest principal values were on average within 3% of those of PySCF with all electrons. In another, whose spin lies in a p orbital of O, r²SCAN's isotropic part there was 50% too large, and HSE06's 4%. At a Zn with spin in its d shell, the core's term that is left out can exceed the isotropic coupling. In six defects' cells in r²SCAN, four k-points moved the largest isotropic coupling by at most 3%, though in three the gap closed, so a larger cell, which wasn't tried, might not hold the electron so. LAK's and HSE06's values are at r²SCAN's structure, and would differ at their own. No second code has repeated a film. Against the largest principal values at ten nuclei, of interstitial Zn in ZnSe, H in CaF₂, muonium in MgO and the radicals ZnH, GaO and InO, HSE06's median miss was 5%, with eight within 30%, which passes our bars of 15% and three quarters. r²SCAN's was 5%, and LAK's 6%. But the only Ga and In among them, in GaO and InO, were 46 and 68% too small in HSE06, 30 and 44% in r²SCAN, and 10 and 12% in LAK. We found no measured coupling of a vacancy, or in a film. Sites with no such form, which can be most of them, give no value. Two sites that lead to one form count once, and a quantity is over those that have it in all its methods. The methods share their atoms, so they can agree on a difference that is only the sample's scatter."], "members": [{"member": "In:Ga:Zn = 0:2:1, cooled at 10 K/ps", "note": "Over 26 values, with a standard error of about 6.9. In 9, the form is shallow in r²SCAN, and may ionise in a larger cell. In 2, the form relaxes to another structure in HSE06. In 4, the form lies over another that a wider search found at its site.", "r²SCAN": 102.2, "LAK": 106.6, "HSE06": 106.0}, {"member": "In:Ga:Zn = 1:2:1, cooled at 10 K/ps", "note": "Over 21 values, with a standard error of about 52.7. In 8, the form is shallow in r²SCAN, and may ionise in a larger cell. In 5, the form lies over another that a wider search found at its site. In 1, the form is a separate and much higher structure.", "r²SCAN": 307.3, "LAK": 314.1, "HSE06": 324.6}, {"member": "In:Ga:Zn = 3:2:1, cooled at 10 K/ps", "note": "Over 14 values, with a standard error of about 41.8. In 9, the form is shallow in r²SCAN, and may ionise in a larger cell. In 3, the form lies over another that a wider search found at its site. In 4, the form is a separate and much higher structure.", "r²SCAN": 233.9, "LAK": 236.1, "HSE06": 248.2}], "agreement": {"margin": 74.6, "all methods": {"on_each_member's_sign": {"agree": 3, "disagree": 0}, "on_each_pair's_order": {"agree": 2, "disagree": 0, "too_close_to_tell": 1}}, "LAK against r²SCAN": {"on_each_member's_sign": {"agree": 3, "disagree": 0}, "on_each_pair's_order": {"agree": 2, "disagree": 0, "too_close_to_tell": 1}, "mean_difference": 4.47, "mean_absolute_difference_as_percent_of_the_mean_size": 2.1, "mean_absolute_difference_in_changes_between_members_as_percent_of_their_mean_size": 2.2}, "HSE06 against r²SCAN": {"on_each_member's_sign": {"agree": 3, "disagree": 0}, "on_each_pair's_order": {"agree": 2, "disagree": 0, "too_close_to_tell": 1}, "mean_difference": 11.8, "mean_absolute_difference_as_percent_of_the_mean_size": 5.5, "mean_absolute_difference_in_changes_between_members_as_percent_of_their_mean_size": 6.6}}}, {"quantity": "the mean over a film of ¹H's isotropic coupling at an H that isn't a hydroxyl's at charge 0 (with one electron trapped on metals), in MHz", "methods_and_checks": ["Plane-wave PAW DFT in VASP 6.6.1, with the potentials In_d, Ga_d_GW, Zn, O and H, at 450 eV, in a periodic amorphous cell of about 72 metal atoms, made self-consistent at the one k-point (¼, ¼, ¼). Each run begins with a rough one in PBEsol, which in a charged cell gives a BRMIX warning, as it starts from neutral atoms. Every run is a single point at a structure that r²SCAN relaxed in our DFT code, in a cell that a learned potential had quenched. A defect's structure is a minimum from a search about one site. It needn't be the lowest there, nor its charge the stable one. The cell has one defect for about 100 O, and a uniform background cancels any charge. Its O are matched to the perfect film's by the least movement, which also names any vacant site, and a distance from the defect is from the nearest of that site and its H. r²SCAN and LAK are meta-GGAs, and HSE06 is a screened hybrid. A hyperfine coupling, as ESR or ENDOR sees it, is between the cell's one unpaired electron and a nucleus, with the atoms at rest, scalar relativity and no spin–orbit coupling. It has an isotropic (Fermi contact) part and a dipolar one, and its principal values include both. The core's polarisation is included for O, and left out for the metals. The nuclear g-factors are 5.586 for ¹H, −0.758 for ¹⁷O, 1.231 for ¹¹⁵In, 1.344 for ⁶⁹Ga and 0.350 for ⁶⁷Zn, from PySCF's table. An atom's spin is that within its own sphere, so the atoms' spins add up to less than one, and H's small sphere holds only about 37% of a neutral H atom's. The spread is the share of the atoms over which the spin lies, by the participation ratio of their spins' sizes. The pattern's standard deviation is that in field of all the ESR lines together, resolved splittings included, from the couplings of all the cell's In, Ga and H, taken as those isotopes, over all directions, at a g of 2 and in a much greater field. It isn't one line's width, and where one nucleus gives most of it, ESR may see separate lines. In, Ga and Zn count as bonded to O within 2.65, 2.35 and 2.5 Å, and to H within 2.45, 2.2 and 2.25, and H to O within 1.3. Such a form is almost never the stable one, and many sites have none. Of about 2,100, 99% lay over the mean of the two neighbouring charges in HSE06, and a neutral H atom by 1.7 to 3.2 eV. In eight small radicals in r²SCAN, each element's largest principal values were on average within 3% of those of PySCF with all electrons. In another, whose spin lies in a p orbital of O, r²SCAN's isotropic part there was 50% too large, and HSE06's 4%. At a Zn with spin in its d shell, the core's term that is left out can exceed the isotropic coupling. In six defects' cells in r²SCAN, four k-points moved the largest isotropic coupling by at most 3%, though in three the gap closed, so a larger cell, which wasn't tried, might not hold the electron so. LAK's and HSE06's values are at r²SCAN's structure, and would differ at their own. No second code has repeated a film. Against the largest principal values at ten nuclei, of interstitial Zn in ZnSe, H in CaF₂, muonium in MgO and the radicals ZnH, GaO and InO, HSE06's median miss was 5%, with eight within 30%, which passes our bars of 15% and three quarters. r²SCAN's was 5%, and LAK's 6%. But the only Ga and In among them, in GaO and InO, were 46 and 68% too small in HSE06, 30 and 44% in r²SCAN, and 10 and 12% in LAK. We found no measured coupling of a vacancy, or in a film. Sites with no such form, which can be most of them, give no value. Two sites that lead to one form count once, and a quantity is over those that have it in all its methods. The methods share their atoms, so they can agree on a difference that is only the sample's scatter."], "members": [{"member": "In:Ga:Zn = 0:2:1, cooled at 10 K/ps", "note": "Over 26 values, with a standard error of about 10. In 9, the form is shallow in r²SCAN, and may ionise in a larger cell. In 2, the form relaxes to another structure in HSE06. In 4, the form lies over another that a wider search found at its site.", "r²SCAN": 58.0, "LAK": 54.0, "HSE06": 52.0}, {"member": "In:Ga:Zn = 1:2:1, cooled at 10 K/ps", "note": "Over 21 values, with a standard error of about 9. In 8, the form is shallow in r²SCAN, and may ionise in a larger cell. In 5, the form lies over another that a wider search found at its site. In 1, the form is a separate and much higher structure.", "r²SCAN": 50.0, "LAK": 43.0, "HSE06": 43.0}, {"member": "In:Ga:Zn = 3:2:1, cooled at 10 K/ps", "note": "Over 14 values, with a standard error of about 20. In 9, the form is shallow in r²SCAN, and may ionise in a larger cell. In 3, the form lies over another that a wider search found at its site. In 4, the form is a separate and much higher structure.", "r²SCAN": 73.0, "LAK": 66.0, "HSE06": 65.0}], "agreement": {"margin": 28.0, "all methods": {"on_each_member's_sign": {"agree": 3, "disagree": 0}, "on_each_pair's_order": {"agree": 0, "disagree": 0, "too_close_to_tell": 3}}, "LAK against r²SCAN": {"on_each_member's_sign": {"agree": 3, "disagree": 0}, "on_each_pair's_order": {"agree": 0, "disagree": 0, "too_close_to_tell": 3}, "mean_difference": -6.0, "mean_absolute_difference_as_percent_of_the_mean_size": 9.9, "mean_absolute_difference_in_changes_between_members_as_percent_of_their_mean_size": null}, "HSE06 against r²SCAN": {"on_each_member's_sign": {"agree": 3, "disagree": 0}, "on_each_pair's_order": {"agree": 0, "disagree": 0, "too_close_to_tell": 3}, "mean_difference": -7.0, "mean_absolute_difference_as_percent_of_the_mean_size": 11.6, "mean_absolute_difference_in_changes_between_members_as_percent_of_their_mean_size": null}}}, {"quantity": "the mean over a film of ⁶⁹Ga's isotropic coupling at the metal with the most spin at charge 0 (with one electron trapped on metals), in MHz", "methods_and_checks": ["Plane-wave PAW DFT in VASP 6.6.1, with the potentials In_d, Ga_d_GW, Zn, O and H, at 450 eV, in a periodic amorphous cell of about 72 metal atoms, made self-consistent at the one k-point (¼, ¼, ¼). Each run begins with a rough one in PBEsol, which in a charged cell gives a BRMIX warning, as it starts from neutral atoms. Every run is a single point at a structure that r²SCAN relaxed in our DFT code, in a cell that a learned potential had quenched. A defect's structure is a minimum from a search about one site. It needn't be the lowest there, nor its charge the stable one. The cell has one defect for about 100 O, and a uniform background cancels any charge. Its O are matched to the perfect film's by the least movement, which also names any vacant site, and a distance from the defect is from the nearest of that site and its H. r²SCAN and LAK are meta-GGAs, and HSE06 is a screened hybrid. A hyperfine coupling, as ESR or ENDOR sees it, is between the cell's one unpaired electron and a nucleus, with the atoms at rest, scalar relativity and no spin–orbit coupling. It has an isotropic (Fermi contact) part and a dipolar one, and its principal values include both. The core's polarisation is included for O, and left out for the metals. The nuclear g-factors are 5.586 for ¹H, −0.758 for ¹⁷O, 1.231 for ¹¹⁵In, 1.344 for ⁶⁹Ga and 0.350 for ⁶⁷Zn, from PySCF's table. An atom's spin is that within its own sphere, so the atoms' spins add up to less than one, and H's small sphere holds only about 37% of a neutral H atom's. The spread is the share of the atoms over which the spin lies, by the participation ratio of their spins' sizes. The pattern's standard deviation is that in field of all the ESR lines together, resolved splittings included, from the couplings of all the cell's In, Ga and H, taken as those isotopes, over all directions, at a g of 2 and in a much greater field. It isn't one line's width, and where one nucleus gives most of it, ESR may see separate lines. In, Ga and Zn count as bonded to O within 2.65, 2.35 and 2.5 Å, and to H within 2.45, 2.2 and 2.25, and H to O within 1.3. Such a form is almost never the stable one, and many sites have none. Of about 2,100, 99% lay over the mean of the two neighbouring charges in HSE06, and a neutral H atom by 1.7 to 3.2 eV. In eight small radicals in r²SCAN, each element's largest principal values were on average within 3% of those of PySCF with all electrons. In another, whose spin lies in a p orbital of O, r²SCAN's isotropic part there was 50% too large, and HSE06's 4%. At a Zn with spin in its d shell, the core's term that is left out can exceed the isotropic coupling. In six defects' cells in r²SCAN, four k-points moved the largest isotropic coupling by at most 3%, though in three the gap closed, so a larger cell, which wasn't tried, might not hold the electron so. LAK's and HSE06's values are at r²SCAN's structure, and would differ at their own. No second code has repeated a film. Against the largest principal values at ten nuclei, of interstitial Zn in ZnSe, H in CaF₂, muonium in MgO and the radicals ZnH, GaO and InO, HSE06's median miss was 5%, with eight within 30%, which passes our bars of 15% and three quarters. r²SCAN's was 5%, and LAK's 6%. But the only Ga and In among them, in GaO and InO, were 46 and 68% too small in HSE06, 30 and 44% in r²SCAN, and 10 and 12% in LAK. We found no measured coupling of a vacancy, or in a film. Sites with no such form, which can be most of them, give no value. Two sites that lead to one form count once, and a quantity is over those that have it in all its methods. The methods share their atoms, so they can agree on a difference that is only the sample's scatter."], "members": [{"member": "In:Ga:Zn = 0:2:1, cooled at 10 K/ps", "note": "Over 25 values, with a standard error of about 186. In 9, the form is shallow in r²SCAN, and may ionise in a larger cell. In 2, the form relaxes to another structure in HSE06. In 4, the form lies over another that a wider search found at its site.", "r²SCAN": 2529.0, "LAK": 2650.0, "HSE06": 2624.0}, {"member": "In:Ga:Zn = 1:2:1, cooled at 10 K/ps", "note": "Over 11 values, with a standard error of about 314. In 5, the form is shallow in r²SCAN, and may ionise in a larger cell. In 3, the form lies over another that a wider search found at its site. In 1, the form is a separate and much higher structure.", "r²SCAN": 2265.0, "LAK": 2386.0, "HSE06": 2340.0}, {"member": "In:Ga:Zn = 3:2:1, cooled at 10 K/ps", "note": "Over 6 values, with a standard error of about 303. In 3, the form is shallow in r²SCAN, and may ionise in a larger cell. In 1, the form is a separate and much higher structure. In 1, the form lies over another that a wider search found at its site.", "r²SCAN": 1933.0, "LAK": 2056.0, "HSE06": 2009.0}], "agreement": {"margin": 444.0, "all methods": {"on_each_member's_sign": {"agree": 3, "disagree": 0}, "on_each_pair's_order": {"agree": 1, "disagree": 0, "too_close_to_tell": 2}}, "LAK against r²SCAN": {"on_each_member's_sign": {"agree": 3, "disagree": 0}, "on_each_pair's_order": {"agree": 1, "disagree": 0, "too_close_to_tell": 2}, "mean_difference": 122.0, "mean_absolute_difference_as_percent_of_the_mean_size": 5.4, "mean_absolute_difference_in_changes_between_members_as_percent_of_their_mean_size": null}, "HSE06 against r²SCAN": {"on_each_member's_sign": {"agree": 3, "disagree": 0}, "on_each_pair's_order": {"agree": 1, "disagree": 0, "too_close_to_tell": 2}, "mean_difference": 82.0, "mean_absolute_difference_as_percent_of_the_mean_size": 3.7, "mean_absolute_difference_in_changes_between_members_as_percent_of_their_mean_size": null}}}, {"quantity": "the mean over a film of ¹¹⁵In's isotropic coupling at the metal with the most spin at charge 0 (with one electron trapped on metals), in MHz", "methods_and_checks": ["Plane-wave PAW DFT in VASP 6.6.1, with the potentials In_d, Ga_d_GW, Zn, O and H, at 450 eV, in a periodic amorphous cell of about 72 metal atoms, made self-consistent at the one k-point (¼, ¼, ¼). Each run begins with a rough one in PBEsol, which in a charged cell gives a BRMIX warning, as it starts from neutral atoms. Every run is a single point at a structure that r²SCAN relaxed in our DFT code, in a cell that a learned potential had quenched. A defect's structure is a minimum from a search about one site. It needn't be the lowest there, nor its charge the stable one. The cell has one defect for about 100 O, and a uniform background cancels any charge. Its O are matched to the perfect film's by the least movement, which also names any vacant site, and a distance from the defect is from the nearest of that site and its H. r²SCAN and LAK are meta-GGAs, and HSE06 is a screened hybrid. A hyperfine coupling, as ESR or ENDOR sees it, is between the cell's one unpaired electron and a nucleus, with the atoms at rest, scalar relativity and no spin–orbit coupling. It has an isotropic (Fermi contact) part and a dipolar one, and its principal values include both. The core's polarisation is included for O, and left out for the metals. The nuclear g-factors are 5.586 for ¹H, −0.758 for ¹⁷O, 1.231 for ¹¹⁵In, 1.344 for ⁶⁹Ga and 0.350 for ⁶⁷Zn, from PySCF's table. An atom's spin is that within its own sphere, so the atoms' spins add up to less than one, and H's small sphere holds only about 37% of a neutral H atom's. The spread is the share of the atoms over which the spin lies, by the participation ratio of their spins' sizes. The pattern's standard deviation is that in field of all the ESR lines together, resolved splittings included, from the couplings of all the cell's In, Ga and H, taken as those isotopes, over all directions, at a g of 2 and in a much greater field. It isn't one line's width, and where one nucleus gives most of it, ESR may see separate lines. In, Ga and Zn count as bonded to O within 2.65, 2.35 and 2.5 Å, and to H within 2.45, 2.2 and 2.25, and H to O within 1.3. Such a form is almost never the stable one, and many sites have none. Of about 2,100, 99% lay over the mean of the two neighbouring charges in HSE06, and a neutral H atom by 1.7 to 3.2 eV. In eight small radicals in r²SCAN, each element's largest principal values were on average within 3% of those of PySCF with all electrons. In another, whose spin lies in a p orbital of O, r²SCAN's isotropic part there was 50% too large, and HSE06's 4%. At a Zn with spin in its d shell, the core's term that is left out can exceed the isotropic coupling. In six defects' cells in r²SCAN, four k-points moved the largest isotropic coupling by at most 3%, though in three the gap closed, so a larger cell, which wasn't tried, might not hold the electron so. LAK's and HSE06's values are at r²SCAN's structure, and would differ at their own. No second code has repeated a film. Against the largest principal values at ten nuclei, of interstitial Zn in ZnSe, H in CaF₂, muonium in MgO and the radicals ZnH, GaO and InO, HSE06's median miss was 5%, with eight within 30%, which passes our bars of 15% and three quarters. r²SCAN's was 5%, and LAK's 6%. But the only Ga and In among them, in GaO and InO, were 46 and 68% too small in HSE06, 30 and 44% in r²SCAN, and 10 and 12% in LAK. We found no measured coupling of a vacancy, or in a film. Sites with no such form, which can be most of them, give no value. Two sites that lead to one form count once, and a quantity is over those that have it in all its methods. The methods share their atoms, so they can agree on a difference that is only the sample's scatter."], "members": [{"member": "In:Ga:Zn = 1:2:1, cooled at 10 K/ps", "note": "Over 10 values, with a standard error of about 732. In 3, the form is shallow in r²SCAN, and may ionise in a larger cell. In 2, the form lies over another that a wider search found at its site.", "r²SCAN": 4690.0, "LAK": 4839.0, "HSE06": 4971.0}, {"member": "In:Ga:Zn = 3:2:1, cooled at 10 K/ps", "note": "Over 8 values, with a standard error of about 466. In 6, the form is shallow in r²SCAN, and may ionise in a larger cell. In 2, the form lies over another that a wider search found at its site. In 3, the form is a separate and much higher structure.", "r²SCAN": 3005.0, "LAK": 3045.0, "HSE06": 3213.0}], "agreement": {"margin": 1035.0, "all methods": {"on_each_member's_sign": {"agree": 2, "disagree": 0}, "on_each_pair's_order": {"agree": 1, "disagree": 0}}, "LAK against r²SCAN": {"on_each_member's_sign": {"agree": 2, "disagree": 0}, "on_each_pair's_order": {"agree": 1, "disagree": 0}, "mean_difference": 94.5, "mean_absolute_difference_as_percent_of_the_mean_size": 2.5, "mean_absolute_difference_in_changes_between_members_as_percent_of_their_mean_size": 6.5}, "HSE06 against r²SCAN": {"on_each_member's_sign": {"agree": 2, "disagree": 0}, "on_each_pair's_order": {"agree": 1, "disagree": 0}, "mean_difference": 244.0, "mean_absolute_difference_as_percent_of_the_mean_size": 6.4, "mean_absolute_difference_in_changes_between_members_as_percent_of_their_mean_size": 4.3}}}]}